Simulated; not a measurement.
{"formula": "TiNbAs", "space_group": "Pmmn", "property": "Bader charges", "method": {"name": "r²SCAN, with Bader's analysis of the density", "program": "our DFT code", "known_error": "In our tests on over 100 crystals, our DFT code's and VASP's mean charges of an element differed by 0.01 e in the median, and by about 0.3 e at most, in perchlorates, where our DFT code's match a calculation with all the electrons."}, "notes": ["A Bader charge is not an oxidation state: in a salt it's usually smaller, and in an alloy it also counts how the atoms share the space.", "Our own script averages the atoms' charges, and gives any maximum of the density on a bond between two like atoms of a non-metal or metalloid to those atoms.", "Electrons between the atoms, as in an electride, count as an atom's unless the density has a maximum there."], "caution": "The crystal's structure or ground state is in some doubt; see the notes after the results.", "structure": {"origin_choice": 2, "cell": {"a": 3.536, "b": 4.013, "c": 7.083}, "sites": [["Ti", "2a", 0.25, 0.25, 0.1446], ["Nb", "2b", 0.25, 0.75, 0.5094], ["As", "2a", 0.25, 0.25, 0.7843]], "relaxed_in": "r²SCAN", "starting_structure": "a calculated one from the Alexandria database"}, "values": {"mean_charges_e": {"Ti": 1.25, "Nb": 0.41, "As": -1.67}, "mean_basin_volumes_Å3": {"Ti": 11.7, "Nb": 15.7, "As": 22.9}}, "ground_state": {"method": "r²SCAN", "program": "our DFT code", "energy_above_hull_meV_per_atom": 63, "magnetic_order": "none"}, "notes_on_the_results": {"notes": ["The remaining notes are on the crystal's structure and ground state.", "The crystal lies 63 meV per atom above another structure of this formula, one from OQMD in space group Pnma."]}, "run_times": {"this_property": ["Our DFT code, r²SCAN single point with Bader charges (6 atoms, 900 k-points): 38 s on 4 vCPUs (Intel Xeon)."]}}